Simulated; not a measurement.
{"formula": "Yb2(C3H2O6)3·6H2O", "space_group": "R32", "property": "a calculation that gave no result", "of": {"calculation": "the peeling of one layer"}, "method": {"name": "the peeling of one layer, for the crystal as relaxed in r²SCAN+rVV10", "program": "The DFT code for the ground state"}, "notes": ["The remaining notes are on the crystal's structure and ground state.", "r²SCAN binds trivalent Yb too weakly, by about 0.6 eV for each Yb atom beyond its usual error, and divalent YbCl₂ by 0.4, in our tests against measurement. It also puts Yb's filled 4f levels too high, which narrows the gap of a compound of divalent Yb or closes it.", "Beside the open 4f shell of trivalent Ce, Eu or Yb, the gap in r²SCAN+rVV10 usually opens at the 4f levels, and was 4 to 8 times too narrow in our tests on five oxides.", "r²SCAN+rVV10 can choose the wrong magnetic order, or give one to a crystal that really has none."], "caution": "Some of these results are doubtful; see the notes after them.", "structure": {"cell": {"a": 9.512, "c": 20.134}, "sites": [["Yb", "6c", 0, 0, 0.2339], ["H", "18f", 0.0308, 0.1937, 0.6437], ["H", "18f", 0.0839, 0.241, 0.8674], ["H", "18f", 0.0712, 0.5109, 0.7945], ["C", "9d", 0.534, 0, 0], ["C", "18f", 0.0201, 0.6419, 0.0613], ["O", "18f", 0.0161, 0.1809, 0.1551], ["O", "18f", 0.0397, 0.7722, 0.7616], ["O", "18f", 0.0517, 0.1961, 0.3195], ["O", "18f", 0.0581, 0.5688, 0.2618]], "relaxed_in": "r²SCAN+rVV10", "starting_structure": "a measured one from the Crystallography Open Database"}, "ground_state": {"method": "r²SCAN+rVV10", "program": "dft", "energy_above_hull_meV_per_atom": 62, "magnetic_order": "ferromagnetic", "kind_of_order_is_decided_in_this_method": false}, "notes_on_the_results": {"notes": ["Those differ slightly, which adds to the error of any difference between the runs, and can by itself fail a check.", "One of the crystal's layers was to be taken out into vacuum, but the free layer's band gap or moments differ so much from the crystal's that its magnetic electrons may have settled in another state, so the two energies aren't compared.", "The remaining notes are on the crystal's structure and ground state.", "The magnetic order is undecided, since the lowest states are too close to rank with confidence.", "A distortion to a lower symmetry shifts atoms by up to 0.02 Å, which is averaged out in the structure that is given."]}, "run_times": {"this_calculation": ["r²SCAN+rVV10 single point, 2 runs (106 atoms, spin-polarised): 2.4 min (8 k-points, cell with vacuum) and 3.1 min (48 k-points) on 16 vCPUs (AMD EPYC).", "r²SCAN+rVV10 single point (106 atoms, 8 k-points, spin-polarised, cell with vacuum): 28 min on 32 vCPUs (AMD EPYC).", "Together these used 16 vCPU-hours."]}}